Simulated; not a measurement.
{"formula": "Fe2F5·2H2O", "space_group": "C2/c", "property": "Bader charges", "method": {"name": "r²SCAN+U (U = 2.5 eV on Fe), with Bader's analysis of the density", "program": "our DFT code", "known_error": "In our tests on over 100 crystals, our DFT code's and VASP's mean charges of an element differed by 0.01 e in the median, and by about 0.3 e at most, in perchlorates, where our DFT code's match a calculation with all the electrons."}, "notes": ["Sites are numbered by element in the order of the structure's list, and are given only where an element's atoms differ by 0.05 e or more.", "A Bader charge is not an oxidation state: in a salt it's usually smaller, and in an alloy it also counts how the atoms share the space.", "Our own script averages the atoms' charges, and gives any maximum of the density on a bond between two like atoms of a non-metal or metalloid to those atoms.", "The remaining notes are on the crystal's structure and ground state.", "In our tests on five chlorides and bromides, the gap in r²SCAN with a U was up to 1.5 eV too narrow. We have tested no fluoride, whose gap may be several eV too narrow.", "r²SCAN+U can choose the wrong magnetic order, or give one to a crystal that really has none.", "With a U, an order of the d orbitals can distort a crystal far more than it really does."], "caution": "The crystal's structure or ground state is in some doubt; see the notes after the results.", "structure": {"cell": {"a": 13.242, "b": 6.562, "c": 7.48, "beta": 123.98}, "sites": [["Fe", "4a", 0, 0, 0], ["Fe", "4c", 0.25, 0.25, 0], ["O", "8f", 0.1875, 0.4478, 0.438], ["H", "8f", 0.1608, 0.3716, 0.3077], ["H", "8f", 0.1654, 0.3664, 0.5198], ["F", "4e", 0, 0.0842, 0.25], ["F", "8f", 0.124, 0.2021, 0.669], ["F", "8f", 0.1256, 0.1996, 0.0774]], "relaxed_in": "r²SCAN+U (U = 2.5 eV on Fe)", "starting_structure": "a measured one from the Crystallography Open Database"}, "values": {"mean_charges_e": {"Fe": 1.89, "O": -1.24, "H": 0.64, "F": -0.77}, "charges_of_unlike_sites_e": {"Fe1": 2.15, "Fe2": 1.63}, "mean_basin_volumes_Å3": {"Fe": 8.3, "O": 17.2, "H": 1.9, "F": 14.3}}, "ground_state": {"method": "r²SCAN+U", "program": "our DFT code", "energy_above_hull_meV_per_atom": 1, "magnetic_order": "antiferromagnetic", "kind_of_order_is_decided_in_this_method": false}, "notes_on_the_results": {"notes": ["The basins leave out 3% of the cell, where the density is under 0.001 electrons per bohr³.", "The remaining notes are on the crystal's structure and ground state.", "The crystal's structure is within 0.1 Å of space group Imma.", "The crystal's relaxation began in space group Imma with 26 atoms in the primitive cell, and didn't keep that symmetry.", "The magnetic order is undecided, since the lowest states are too close to rank with confidence."]}, "run_times": {"this_property": ["Our DFT code, r²SCAN+U single point with Bader charges (26 atoms, 144 k-points, spin-polarised): 67 s on 16 vCPUs (AMD EPYC)."]}}